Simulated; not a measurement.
{"formula": "BaMn2P2", "space_group": "I4/mmm", "property": "the elastic constants, and the bulk, shear and Young's moduli", "method": {"name": "small strains, starting from the crystal as relaxed in LAK", "program": "VASP 6.6.1", "run_in": "LAK", "as_run": ["VASP strained the relaxed crystal, in LAK."], "in_general": "The cell is strained slightly along each independent direction, its atoms are relaxed, and the elastic constants are read from the stresses, in the ground state's own method and magnetic order. The moduli are Hill's means for a dense polycrystal at 0 K. They say how a perfect crystal gives at first, and nothing of when it yields or breaks. Our DFT code, VASP or ABINIT gives the forces and stresses, and our own scripts fit the constants to them. Outside our DFT code they also relax the atoms, and they correct VASP's stress for its cutoff."}, "notes": ["VASP strained the relaxed crystal, in LAK."], "structure": {"cell": {"a": 4.102, "c": 13.36}, "sites": [["Ba", "2a", 0, 0, 0], ["Mn", "4d", 0, 0.5, 0.25], ["P", "4e", 0, 0, 0.3552]], "relaxed_in": "LAK", "starting_structure": "a measured one from the Crystallography Open Database"}, "values": {"bulk_modulus_in_GPa": 53, "shear_modulus_in_GPa": 31, "Young's_modulus_in_GPa": 77}, "notes_on_the_results": {"notes": ["Elastic constants in GPa (atoms relaxed under strains of about 1%, x along a and y in the plane of a and b): C₁₁ = 121, C₁₂ = 17.6, C₁₃ = 28.4, C₃₃ = 87.7, C₄₄ = 20.8, C₆₆ = 36.6.", "A polycrystal, by Hill's mean: bulk modulus 52.8 GPa, shear modulus 30.8 GPa, Young's modulus 77.3 GPa, Poisson's ratio 0.26."]}, "run_times": {"this_calculation": ["The learned potential PET-OMat, finite-difference Hessian to precondition DFT's relaxation, 5 runs (5 atoms): 11 s each on 4 vCPUs (AMD EPYC), summing to 55 s.", "VASP, LAK relaxation in a fixed cell for the elastic constants, 5 runs (5 atoms, 512 k-points, spin-polarised): from 6.3 min (3 steps) to 17 min (5 steps) on 16 vCPUs, summing to 62 min.", "Together these used 17 vCPU-hours."]}}